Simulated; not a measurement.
{"formula": "Ni4GaGe3", "space_group": "Pmc2_1", "property": "plasma frequency and Fermi velocity", "method": {"name": "r²SCAN", "program": "The DFT code and BoltzTraP2 26.3.1", "known_error": "In our tests on 28 metals, its plasma frequencies missed the measured ones by 13% in the median and were mostly too high, most of all in the magnets Fe and FeSn, at 1.7 and 2.6 times the measured."}, "notes": ["BoltzTraP2 interpolated the bands from 1130 irreducible k-points. The sums over the Fermi surface are at 300 K, without spin–orbit coupling. The plasma frequency is Drude's, unscreened. All electrons are taken to have one mean free path λ, which isn't calculated. Correlations that make electrons heavier are left out."], "values": {"plasma_frequency_eV": 4.46, "rms_fermi_velocity_1e5_m_per_s": 4.93, "resistivity_times_mean_free_path_1e-16_ohm_m2": 13.5, "lowest_plasma_frequency_eV": 2.85, "highest_plasma_frequency_eV": 6.01, "resistivity_times_mean_free_path_along_best_axis_1e-16_ohm_m2": 8.75, "resistivity_times_mean_free_path_along_worst_axis_1e-16_ohm_m2": 30.5}, "structure": {"cell": {"a": 3.784, "b": 11.4, "c": 4.907}, "sites": [["Ni", "2a", 0, 0.0037, 0], ["Ni", "2a", 0, 0.2026, 0.2382], ["Ni", "2b", 0.5, 0.301, 0.5122], ["Ni", "2b", 0.5, 0.495, 0.7606], ["Ga", "2a", 0, 0.1865, 0.7363], ["Ge", "2a", 0, 0.4281, 0.494], ["Ge", "2b", 0.5, 0.0712, 0.2664], ["Ge", "2b", 0.5, 0.311, 0.0187]], "relaxed_in": "r²SCAN", "starting_structure": "a calculated one from the Materials Project"}, "ground_state": {"method": "r²SCAN", "program": "dft", "energy_above_hull_meV_per_atom": 20, "magnetic_order": "none"}, "notes_on_the_results": {"notes": ["The plasma frequency is 6.01 eV along a, 3.91 along c and 2.85 along b, with a root mean square of 4.46. On their own k-mesh, these sums have 0.41 states per eV and atom at the Fermi level.", "The resistivity times λ is 8.75 × 10⁻¹⁶ Ω m² along a, 13.4 along c and 30.5 along b, with a harmonic mean of 13.5."]}, "run_times": {"this_property": ["r²SCAN single point with band energies, 6 runs (16 atoms, 216 k-points): from 36 s (bands at 70 k-points) to 3.6 min (bands at 320 k-points) on 4 vCPUs, summing to 14 min.", "r²SCAN single point with band energies, 2 runs (16 atoms, 216 k-points): 26 s (bands at 186 k-points) and 52 s (bands at 320 k-points) on 16 vCPUs (AMD EPYC).", "BoltzTraP2, band interpolation and Boltzmann transport, 4 runs (16 atoms): from 5 s (8 bands, 70 irreducible k-points) to 13 s (9 bands, 1,130 irreducible k-points) on 4 vCPUs (AMD EPYC), summing to 31 s.", "Together these used 80 vCPU-minutes."]}}